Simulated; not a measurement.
{"formula": "NaSr4F10", "space_group": "C2/m", "property": "relaxed structure and formation energy", "method": {"name": "r²SCAN", "program": "dft", "known_error": "On oxides and halides in our tests, it missed measured formation enthalpies by 0.07 eV per atom and volumes by 1% on average. Its competing phases and elements may have used any of our builds. Put on one zero, their energies agreed within 0.13 meV per atom in nine of ten, but about one magnetic run in fifty ended in another state."}, "notes": ["A learned potential took the relaxation's first steps, and DFT finished it. No distortion of lower symmetry was looked for, except any that an order of spins or orbitals brings, so the crystal may be unstable against one.", "The hull is built from a list of measured and predicted phases of these elements, in the same method. Most of those were relaxed by a learned potential and then loosely by DFT, which in a few left the potential's cell as it was.", "A label such as Sr1 counts that element's sites, in the structure's order.", "The formation energy is relative to bcc Na, fcc Sr (ferromagnetic in r²SCAN, unlike the real metal; the moments lower that metal by about 8 meV per Sr atom) and F₂ molecules.", "Where the moments lie on non-metals, the gap in r²SCAN can be far narrower than a hybrid functional's.", "r²SCAN can choose the wrong magnetic order, or give one to a crystal that really has none."], "caution": "Some of these results are doubtful; see the notes after them.", "values": {"formation_energy_eV_per_atom": -3.775, "energy_above_hull_meV_per_atom": 14, "cohesive_energy_eV_per_atom": 4.91, "band_gap_eV": 1.75, "gap_is_direct": true, "least_direct_gap_eV": 1.75, "density_g_per_cm3": 4.01, "volume_Å3_per_atom": 15.56, "magnetic_order": "ferromagnetic", "kind_of_order_is_decided_in_this_method": false, "net_moment_μB_per_formula_unit": 1.0, "dimensions_of_bonding": 3, "is_polar": false, "nearest_neighbours_Å": {"F–F": 1.98, "Na–F": 2.26, "Sr–F": 2.49}, "neighbours": {"Na": "8 F (2 at 2.26, 4 at 2.29 and 2 at 2.66 Å)", "Sr1 and Sr2": "8 F at 2.49 to 2.60 Å [SrF₈ cube]", "F1": "1 Na at 2.26 Å and 3 Sr (1 at 2.49 and 2 at 2.51 Å)", "F2, F3 and F5": "4 Sr at 2.49 to 2.51 Å", "F4": "1 F at 1.98 Å, 3 Na (2 at 2.29 and 1 at 2.66 Å) and 1 Sr at 2.60 Å"}, "shortest_distances_of_other_pairs_Å": {"Na–Sr": 3.76}, "lowest_mixture_of_other_formulas": [{"formula": "SrF2", "space_group": "Fm-3m", "share_of_atoms": 0.8, "formation_energy_eV_per_atom": -4.24, "structure_is_from": "the Materials Project"}, {"formula": "NaF", "space_group": "Fm-3m", "share_of_atoms": 0.133, "formation_energy_eV_per_atom": -2.951, "structure_is_from": "the Materials Project"}, {"formula": "F2", "space_group": "C2/c", "share_of_atoms": 0.067, "formation_energy_eV_per_atom": -0.048, "structure_is_from": "the Materials Project"}], "energy_above_that_mixture_meV_per_atom": 14}, "structure": {"cell": {"a": 7.009, "b": 4.123, "c": 16.221, "beta": 95.37}, "sites": [["Na", "2a", 0, 0, 0], ["Sr", "4i", 0.1888, 0, 0.6038], ["Sr", "4i", 0.4336, 0, 0.189], ["F", "4i", 0.0876, 0, 0.1377], ["F", "4i", 0.1569, 0, 0.4483], ["F", "4i", 0.2206, 0, 0.7587], ["F", "4i", 0.3802, 0, 0.0281], ["F", "4i", 0.4654, 0, 0.3439]], "relaxed_in": "r²SCAN", "before_relaxation": {"source": "a calculated one from the Alexandria database", "space_group": "R-3m", "cell": {"a": 4.137, "c": 49.24}, "sites": [["Na", "3a", 0, 0, 0], ["Sr", "6c", 0, 0, 0.201], ["Sr", "6c", 0, 0, 0.3969], ["F", "6c", 0, 0, 0.0471], ["F", "6c", 0, 0, 0.1495], ["F", "6c", 0, 0, 0.2526], ["F", "6c", 0, 0, 0.3447], ["F", "6c", 0, 0, 0.4483]]}}, "notes_on_the_results": {"notes": ["The crystal's relaxation began in space group R-3m with 15 atoms in the primitive cell, and didn't keep that symmetry.", "Through its 8 F, Na shares edges with 6 Na and 6 Sr. Through its 8 F, Sr1 shares edges with 12 Sr. Through its 8 F, Sr2 shares edges with 3 Na and 9 Sr.", "No other structure of this formula was found to lie lower.", "The magnetic order is undecided, since an order that lay near or below parallel spins in rougher runs has no final run on this structure.", "The band gap is direct, at the zone-boundary point k = (1, 0, −0.5). Both edges of the gap belong to the minority spin. Here k is in the reciprocal axes of the conventional cell."]}, "run_times": {"relaxation_and_ground_state": ["The learned potential PET-MAD, first guess at the structure, which DFT may not use (15 atoms): 10 s on 4 vCPUs (AMD EPYC).", "r²SCAN single point, 4 runs (15 atoms): from 8 s (128 k-points, light settings) to 13 s (128 k-points, spin-polarised, light settings) on 4 vCPUs (Intel Xeon), summing to 43 s.", "r²SCAN single point, 19 runs (spin-polarised): from 5 s (15 atoms, 256 k-points, light settings) to 1.9 min (60 atoms, 100 k-points) on 16 vCPUs (Intel Xeon), summing to 8.0 min.", "r²SCAN relaxation, 5 runs (spin-polarised): from 26 s (15 atoms, 196 k-points, 12 steps) to 67 s (60 atoms, 49 k-points, 8 steps) on 16 vCPUs (Intel Xeon), summing to 3.5 min.", "r²SCAN single point, 2 runs (15 atoms, 128 k-points, spin-polarised, light settings): 44 to 99 s each on 4 vCPUs (Intel Xeon).", "r²SCAN single point with band energies, 2 runs (15 atoms, 162 k-points, spin-polarised): 7 s (bands at 5 k-points) and 16 s (bands at 85 k-points) on 16 vCPUs (AMD EPYC).", "Together these used 3.4 vCPU-hours."]}}